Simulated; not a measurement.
{"series": "Ions by the loss of F from fluorinated dimethyl ethers, in the gas", "what_changes": "the number and places of the fluorines", "about": "These values are gathered from the members' own records, and the series may have further members that aren't given here. A pair of members is compared in the methods that have both. The methods disagree on it if two put it in opposite orders, each by more than any stated margin, and it's otherwise too close to tell if one is within that margin. Signs are counted likewise. A percentage is null where the mean size is within the margin. Agreement between methods doesn't show that they're right.", "quantities": [{"quantity": "the threshold at 0 K of dissociative attachment, with the electron on what is lost, in eV"}, {"quantity": "the threshold at 0 K of dissociative ionisation, in eV", "methods_and_checks": ["A threshold is the least energy that an electron has to bring for the parts at rest, with no barrier or resonance calculated, and a negative one means that the step gives out energy. Single points in PySCF, in a triple-zeta basis with diffuse functions (quadruple zeta for CCSD(T)), on ωB97X-D3(BJ) structures, with a shared spin–orbit shift and, unless the value is vertical, zero-point energy. A member may never have been made. Each ion has the lowest form that any start reached. Other isomers weren't searched for, and may lie lower. The check that follows covers only the members that are marked as within it. On 16 measured thresholds of dissociative ionisation (of halomethanes, three hydrides and three carbonyls), ωB97M-V is off by a mean of 0.25 eV (2.1%), which passes the limit of 3% that was set beforehand, as do its trends."], "members": [{"member": "e⁻ + CHF2OCH3 → CH3OCHF⁺ + F + 2 e⁻", "note": "It's within the check.", "ωB97M-V": 12.1, "PBE0-D3(BJ)": 12.09, "r²SCAN-D4": 12.13, "B2GP-PLYP-D3(BJ)": 12.03, "CCSD(T)": 12.13}, {"member": "e⁻ + CF3OCH3 → CH3OCF2⁺ + F + 2 e⁻", "note": "It's within the check.", "ωB97M-V": 12.61, "PBE0-D3(BJ)": 12.56, "r²SCAN-D4": 12.6, "B2GP-PLYP-D3(BJ)": 12.54, "CCSD(T)": 12.68}, {"member": "e⁻ + CF3OCHF2 → CF3OCHF⁺ + F + 2 e⁻", "note": "It's within the check.", "ωB97M-V": 13.09, "PBE0-D3(BJ)": 13.07, "r²SCAN-D4": 13.05, "B2GP-PLYP-D3(BJ)": 13.04, "CCSD(T)": 13.15}, {"member": "e⁻ + CF3OCHF2 → CHF2OCF2⁺ + F + 2 e⁻", "note": "It's within the check.", "ωB97M-V": 13.17, "PBE0-D3(BJ)": 13.12, "r²SCAN-D4": 13.11, "B2GP-PLYP-D3(BJ)": 13.12, "CCSD(T)": 13.26}, {"member": "e⁻ + CF3OCF3 → CF3OCF2⁺ + F + 2 e⁻", "note": "It's within the check.", "ωB97M-V": 13.45, "PBE0-D3(BJ)": 13.37, "r²SCAN-D4": 13.38, "B2GP-PLYP-D3(BJ)": 13.41, "CCSD(T)": 13.55}], "agreement": {"margin": 0.05, "all methods": {"on_each_member's_sign": {"agree": 5, "disagree": 0}, "on_each_pair's_order": {"agree": 9, "disagree": 0, "too_close_to_tell": 1}}, "PBE0-D3(BJ) against ωB97M-V": {"on_each_member's_sign": {"agree": 5, "disagree": 0}, "on_each_pair's_order": {"agree": 9, "disagree": 0, "too_close_to_tell": 1}, "mean_difference": -0.042, "mean_absolute_difference_as_percent_of_the_mean_size": 0.3, "mean_absolute_difference_in_changes_between_members_as_percent_of_their_mean_size": 5.2}, "r²SCAN-D4 against ωB97M-V": {"on_each_member's_sign": {"agree": 5, "disagree": 0}, "on_each_pair's_order": {"agree": 10, "disagree": 0}, "mean_difference": -0.03, "mean_absolute_difference_as_percent_of_the_mean_size": 0.3, "mean_absolute_difference_in_changes_between_members_as_percent_of_their_mean_size": 7.7}, "B2GP-PLYP-D3(BJ) against ωB97M-V": {"on_each_member's_sign": {"agree": 5, "disagree": 0}, "on_each_pair's_order": {"agree": 10, "disagree": 0}, "mean_difference": -0.056, "mean_absolute_difference_as_percent_of_the_mean_size": 0.4, "mean_absolute_difference_in_changes_between_members_as_percent_of_their_mean_size": 2.5}, "CCSD(T) against ωB97M-V": {"on_each_member's_sign": {"agree": 5, "disagree": 0}, "on_each_pair's_order": {"agree": 10, "disagree": 0}, "mean_difference": 0.07, "mean_absolute_difference_as_percent_of_the_mean_size": 0.5, "mean_absolute_difference_in_changes_between_members_as_percent_of_their_mean_size": 5.2}}}, {"quantity": "the threshold at 0 K of dissociative attachment, with the electron on what remains, in eV"}]}